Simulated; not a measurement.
{"formula": "SrCa5Mg2", "space_group": "Immm", "property": "plasma frequency and Fermi velocity", "method": {"name": "r²SCAN", "program": "The DFT code and BoltzTraP2 26.3.1", "known_error": "In our tests on 28 metals, its plasma frequencies missed the measured ones by 13% in the median and were mostly too high, most of all in the magnets Fe and FeSn, at 1.7 and 2.6 times the measured."}, "notes": ["BoltzTraP2 interpolated the bands from 2106 irreducible k-points. The sums over the Fermi surface are at 300 K, without spin–orbit coupling. The plasma frequency is Drude's, unscreened. All electrons are taken to have one mean free path λ, which isn't calculated. Correlations that make electrons heavier are left out.", "These are the figures of the magnetic order that is given, and can change much with that order."], "caution": "The crystal's structure or ground state is in some doubt; see the notes after the results.", "values": {"plasma_frequency_eV": 3.06, "rms_fermi_velocity_1e5_m_per_s": 3.59, "resistivity_times_mean_free_path_1e-16_ohm_m2": 21.1, "lowest_plasma_frequency_eV": 2.99, "highest_plasma_frequency_eV": 3.15, "resistivity_times_mean_free_path_along_best_axis_1e-16_ohm_m2": 20.0, "resistivity_times_mean_free_path_along_worst_axis_1e-16_ohm_m2": 21.9}, "structure": {"cell": {"a": 3.968, "b": 11.416, "c": 14.09}, "sites": [["Sr", "2a", 0, 0, 0], ["Ca", "2d", 0.5, 0, 0.5], ["Ca", "8l", 0, 0.2204, 0.361], ["Mg", "4j", 0.5, 0, 0.2437]], "relaxed_in": "r²SCAN", "starting_structure": "a calculated one from the Alexandria database"}, "ground_state": {"method": "r²SCAN", "program": "dft", "energy_above_hull_meV_per_atom": 81, "magnetic_order": "ferromagnetic", "kind_of_order_is_decided_in_this_method": false}, "notes_on_the_results": {"notes": ["The plasma frequency is 3.15 eV along c, 3.05 along b and 2.99 along a, with a root mean square of 3.06.", "The resistivity times λ is 20.0 × 10⁻¹⁶ Ω m² along c, 21.5 along a and 21.9 along b, with a harmonic mean of 21.1.", "The mean plasma frequency is 2.19 eV for the majority spin and 2.14 eV for the minority spin, which add in squares. In these sums the two spins have 0.60 and 0.51 states per eV and atom, with root-mean-square velocities of 3.50 and 3.69 × 10⁵ m/s. With one relaxation time, the current's spin polarisation is 2%, in favour of the majority spin.", "The remaining notes are on the crystal's structure and ground state.", "The magnetic order is undecided, since no order with opposed spins was tried. DFT often gives a metal weak moments that the real one lacks, so this one's may not be real."]}, "run_times": {"this_property": ["r²SCAN single point with band energies, 10 runs (8 atoms, 324 k-points, spin-polarised): from 40 s (bands at 49 k-points) to 93 s (bands at 1,053 k-points) on 16 vCPUs, summing to 11 min.", "BoltzTraP2, band interpolation and Boltzmann transport, 5 runs (8 atoms, 18 bands): from 3 s (49 irreducible k-points) to 26 s (2,106 irreducible k-points) on 4 vCPUs (AMD EPYC), summing to 44 s.", "Together these used 2.9 vCPU-hours."]}}